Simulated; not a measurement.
{"formula": "Na2Ta4O11", "space_group": "R-3c", "property": "relaxed structure and ground state", "method": {"name": "rev-vdW-DF2", "program": "VASP 6.6.1", "in_general": "The crystal is relaxed with density functional theory in VASP, a plane-wave PAW code, using rev-vdW-DF2, a nonlocal van der Waals functional, with spin. DFT starts from a learned potential's guess (PET-MAD or PET-OMat) where that lies near the starting structure, and from the starting structure too where the guess goes far. A few collinear magnetic orders are tried wherever a moment survives, and the relaxation keeps the starting symmetry unless such an order lowers it. All this is at 0 K, for perfectly ordered crystals, without zero-point energy, spin–orbit coupling or a Hubbard U. VASP gives the energies, forces and stresses, and our own optimiser moves the atoms and the cell, with the stress corrected for the finite cutoff."}, "values": {"volume_Å3_per_atom": 12.14, "density_g_per_cm3": 7.61, "formation_energy_eV_per_atom": -2.892, "band_gap_eV": 3.53, "least_direct_gap_eV": 3.62, "magnetic_order": "none"}, "structure": {"cell": {"a": 6.229, "c": 36.86}, "sites": [["Na", "12c", 0, 0, 0.1664], ["Ta", "6b", 0, 0, 0], ["Ta", "18e", 0.3645, 0, 0.25], ["O", "12c", 0, 0, 0.0941], ["O", "18e", 0.7507, 0, 0.25], ["O", "36f", 0.0304, 0.2776, 0.5306]], "relaxed_in": "rev-vdW-DF2", "starting_structure": "a measured one from the Crystallography Open Database", "before_relaxation": {"space_group": "R-3c", "cell": {"a": 6.198, "c": 36.56}, "sites": [["Na", "12c", 0, 0, 0.1676], ["Ta", "6b", 0, 0, 0], ["Ta", "18e", 0.3661, 0, 0.25], ["O", "12c", 0, 0, 0.0939], ["O", "18e", 0.75, 0, 0.25], ["O", "36f", 0.0327, 0.2723, 0.5309]]}}, "measured": ["Measured at 293 K: a = 6.198 Å and c = 36.560 Å (Revue de Chimie Minerale 22, 817, 1985; COD 1518102). The relaxed volume is 1.8% larger. In the measured cell, the relaxed fractional coordinates put every atom within 0.05 Å of its measured place."], "notes_on_the_results": {"notes": ["Relaxed Na₂Ta₄O₁₁: space group R-3c, 34 atoms in the primitive cell, 12.14 Å³ per atom, 7.61 g/cm³", "Neighbours: Na has 7 O (3 at 2.47, 1 at 2.67 and 3 at 2.71 Å). Ta1 has 6 O at 1.99 Å [TaO₆ octahedron]. Ta2 has 7 O (6 at 1.97 to 2.03 and 1 at 2.41 Å) [TaO₇ pentagonal bipyramid]. O1 has 3 Ta at 2.03 Å and 1 Na at 2.67 Å. O2 has 3 Ta (2 at 2.01 and 1 at 2.41 Å, the nearest two 156° apart). O3 has 2 Ta at 1.97 and 1.99 Å (135° apart) and 2 Na at 2.47 and 2.71 Å. The shortest Ta–Ta distance is 3.44 Å, Na–Ta 3.60 Å and Na–Na 3.60 Å.", "Formation energy: −2.892 eV per atom, from bcc Na (space group Im-3m), bcc Ta (space group Im-3m) and O₂ molecules.", "Magnetism: no moments survive from a start with parallel spins.", "Band gap (rev-vdW-DF2): 3.53 eV, indirect, from Γ to the zone-boundary point k = (0, 0.5, 1). The least direct gap is 3.62 eV, at the zone-boundary point k = (0, 0.5, 1). Here k is in the reciprocal axes of the conventional cell."]}, "run_times": {"this_calculation": ["The learned potential PET-MAD, first guess at the structure, which DFT may not use (34 atoms): 15 s on 4 vCPUs (AMD EPYC).", "VASP, rev-vdW-DF2 single point, 2 runs (34 atoms): 2.2 min (16 k-points, spin-polarised, light settings) and 2.7 min (50 k-points) on 32 vCPUs (AMD EPYC).", "The learned potential PET-OMat, finite-difference Hessian to precondition DFT's relaxation (34 atoms): 14 s on 4 vCPUs (Intel Xeon).", "VASP, rev-vdW-DF2 relaxation (34 atoms, 16 k-points, 3 steps): 13 min on 32 vCPUs (AMD EPYC).", "VASP, rev-vdW-DF2 single point with band energies (34 atoms, 32 k-points, bands at 72 k-points): 8.8 min on 32 vCPUs (AMD EPYC).", "Together these used 14 vCPU-hours."]}}